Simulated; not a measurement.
{"formula": "YCuW2O8", "space_group": "P2/c", "property": "lattice thermal conductivity", "of": {"temperature_K": 600}, "method": {"name": "the phonons' Boltzmann equation with three-phonon, four-phonon and isotope scattering, and wave-like tunnelling between branches, on forces from r²SCAN", "program": "The DFT code, phono3py 4.13 and FourPhonon 1.3, with our own scripts for the force constants", "known_error": "In our tests near 300 K, some in PBEsol, crystals that were too anharmonic for this method or had imaginary modes came out at 0.3 to 4 times the measured value."}, "notes": ["An element's sites are numbered in the order in which the structure lists them.", "Wavevectors q are in the reciprocal axes of the conventional cell.", "The values leave out spin–orbit coupling.", "The remaining notes are on the crystal's structure and ground state.", "r²SCAN binds monovalent Cu in oxides too weakly against divalent Cu and the metal, by about 0.1 eV for each Cu atom in our test against measurement. So it makes Cu₂O unstable against CuO and Cu, though the real one is stable.", "r²SCAN puts Cu's and Ag's filled d levels too high, so such a compound's gap is typically 0.8 to 1.5 eV too narrow, and can close."], "caution": "Some of these results are doubtful; see the notes after them.", "values": {"conductivity_W_per_m_K": null}, "structure": {"cell": {"a": 4.982, "b": 5.895, "c": 10.889, "beta": 113.73}, "sites": [["Y", "2e", 0, 0.1869, 0.25], ["Cu", "2f", 0.5, 0.7762, 0.25], ["W", "4g", 0.235, 0.323, 0.9833], ["O", "4g", 0.1502, 0.4164, 0.6138], ["O", "4g", 0.2122, 0.1317, 0.1064], ["O", "4g", 0.2734, 0.1358, 0.8612], ["O", "4g", 0.3498, 0.3869, 0.4067]], "relaxed_in": "r²SCAN", "starting_structure": "a measured one from the Crystallography Open Database"}, "ground_state": {"method": "r²SCAN", "program": "dft", "energy_above_hull_meV_per_atom": 16, "magnetic_order": "none"}, "notes_on_the_results": {"notes": ["The conductivity isn't settled, since at 600 K the calculated widths of its phonons are on average 10.3% of their frequencies, and we trust this perturbation theory only up to 8%. The fitted force constants give no imaginary phonon.", "The solution itself came to 1.17 W/(m K), as a mean over directions. That and the figures below may be far off, and count as no values. In our tests, crystals that were too anharmonic mostly came out at 0.4 to 0.9 times their measured conductivities, but CuI at 4 times. The force constants were fitted to the forces in 70 randomly displaced supercells, with Born charges found by perturbation theory with r²SCAN.", "By direction, the solution came to 1.48 W/(m K) along a, 0.86 along b and 1.24 along c, and its principal values are 0.86, 1.16 and 1.49. The lowest lies along b.", "The heat capacity is 3.12 MJ/(m³ K). In displacements as large as classical thermal motion's, the cubic forces are 22% of the harmonic ones. The strongest bonds set that figure, which says little of a loosely held atom. Over all the modes, most of which carry little heat, the phonons' widths are on average 10.3% of their frequencies. Four-phonon collisions make 22% of the scattering of those that carry the heat.", "Half of the heat is carried by phonons below 54 cm⁻¹, and nine tenths below 597, in a spectrum that reaches 884. Half is carried by free paths of over 1.5 nm, in modes that hold 2.1% of the heat capacity. Half is carried by phonons that are faster than 2.0 km/s, and half by those that live longer than 0.90 ps. These medians follow whichever modes still carry the heat, so more scattering can raise them.", "By frequency, in steps of 100 cm⁻¹ from zero, the shares of the heat are 63, 11, 7, 5, 2, 2, 2 and 4%, with 3% above 800. By branch, counted from the lowest at each wavevector, the first 6 carry 13, 23, 9, 10, 2 and 1%, and the other 66 together 42%.", "These are the 8 modes with the largest shares of the heat on this mesh of 315 wavevectors, each with its number of equivalent wavevectors, its frequency, speed and lifetime, and their joint share: branch 2 at q = (1/9, 0, 0), ×2, 23 cm⁻¹, 2.9 km/s, 11 ps, 2.9%; branch 2 at q = (0, 1/7, 0), ×2, 23 cm⁻¹, 2.7 km/s, 12 ps, 2.9%; branch 4 at q = (1/9, 0, 0), ×2, 43 cm⁻¹, 4.9 km/s, 3.3 ps, 2.5%; branch 2 at q = (1/9, 1/7, −1/5), ×4, 31 cm⁻¹, 2.5 km/s, 6.7 ps, 2.4%; branch 1 at q = (0, 1/7, 1/5), ×4, 17 cm⁻¹, 3.0 km/s, 3.3 ps, 1.6%; branch 4 at q = (1/9, 0, −1/5), ×2, 46 cm⁻¹, 4.8 km/s, 2.2 ps, 1.6%; branch 2 at q = (1/9, 1/7, 0), ×4, 27 cm⁻¹, 2.4 km/s, 4.7 ps, 1.5%; branch 2 at q = (1/9, 0, −1/5), ×2, 18 cm⁻¹, 2.6 km/s, 6.9 ps, 1.4%. The modes nearest Γ also stand for the longer waves that the mesh misses, so their shares, and those of the lowest frequencies, depend on the mesh. The four-phonon rates are sampled at random, so the lifetime and share of a mode that is scattered mostly that way can be far off.", "It would be 16% higher without four-phonon scattering, the same with one isotope of each element, and the same by relaxation times, which treat every collision as resisting the flow. Tunnelling between modes gives 55% of it, or 0.65 W/(m K), which is left out of the shares of the heat above. Our own correction for the longest sound waves, which phono3py's mesh samples poorly, gives 5% of the conductivity. In grains of 100 nm, whose walls scatter every phonon, it is 1.14 W/(m K), or 97% as much. That includes 0.65 W/(m K) of tunnelling, which was calculated again with the walls' scattering added to the modes' widths. Of the heat in those grains, tunnelling aside, half is carried below 58 cm⁻¹ and nine tenths below 614, and the lowest three branches carry 43%. With tunnelling, the conductivity within such a grain is 1.44 W/(m K) along a, 0.84 along b and 1.22 along c. Tunnelling isn't calculated again for the mean values without four-phonon scattering and with one isotope of each element, but is held at 0.65 W/(m K).", "By the fitted force constants, the lowest optical mode at Γ is 32 cm⁻¹, with 52% of its kinetic energy on W and 31% on O (14% on O1 and 12% on O2); and the lowest mode of the waves that double the cell, at q = (0, 1/2, 0), is 26 cm⁻¹, with 51% of its kinetic energy on W, 19% on Cu, 18% on O and 13% on Y. Under 40 cm⁻¹ the fit can be off by tens of cm⁻¹, and can hide a weak instability. A mode can be low because its atoms are heavy, so these shares needn't show which atom is held most loosely.", "At 600 K its phonons are strongly damped. Heat then also shifts their frequencies, which is left out, and can change the value by a third or more.", "A separate calculation of its harmonic spectrum, by frozen waves, found no imaginary mode at its own wavevectors."]}, "run_times": {"this_property": ["Drawing of randomly displaced supercells: 3 s on 4 vCPUs (AMD EPYC).", "r²SCAN single point, 74 runs: from 14 s (72 atoms, 8 k-points) to 73 s (120 atoms, 12 k-points) on 16 vCPUs (AMD EPYC), summing to 39 min.", "r²SCAN DFPT permittivity and Born charges with their ground state (24 atoms, 80 k-points, further k-points of its own for the field's response): 66 s on 16 vCPUs (AMD EPYC).", "phono3py and FourPhonon, phonon Boltzmann transport with three-phonon scattering and randomly sampled four-phonon processes, after a fit of force constants to given forces (24 atoms, 315 three-phonon q-points): 9.5 min on 16 vCPUs (AMD EPYC).", "Together these used 13 vCPU-hours."]}}